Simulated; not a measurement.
{"formula": "CeZr7O16", "space_group": "P1", "property": "band gap", "method": {"name": "HSE06, without phonons or spin–orbit coupling, but for the values that name the coupling", "program": "dft", "known_error": "In our three tests on gaps that end in an empty f level, HSE06 without spin–orbit coupling lay 0 to 1.1 eV above the measured optical gap."}, "notes": ["Whether the gap is direct is left open, since the calculated cell is nearly 2 copies of a smaller one, whose bands it folds together.", "The change that spin–orbit coupling makes to the gap is from HSE06 made self-consistent with it."], "values": {"band_gap_eV": 3.86, "gap_type": null, "least_direct_gap_eV": null, "band_gap_with_spin_orbit_eV": 3.74}, "structure": {"cell": {"a": 6.885, "b": 7.389, "c": 7.419, "alpha": 90.37, "beta": 116.57, "gamma": 116.52}, "sites": [["Ce", "1a", -0.0019, -0.002, -0.0008], ["Zr", "1a", 0.4169, 0.8922, 0.9698], ["Zr", "1a", 0.4197, 0.4042, 0.4788], ["Zr", "1a", 0.4917, 0.9634, 0.5348], ["Zr", "1a", 0.4988, 0.4643, 0.0404], ["Zr", "1a", 0.9126, 0.9413, 0.4329], ["Zr", "1a", 0.9139, 0.4332, 0.9297], ["Zr", "1a", 0.9942, 0.5048, 0.4961], ["O", "1a", 0.057, 0.2587, 0.4615], ["O", "1a", 0.0682, 0.7476, 0.9614], ["O", "1a", 0.176, 0.8383, 0.6166], ["O", "1a", 0.1923, 0.355, 0.1235], ["O", "1a", 0.2309, 0.5548, 0.8435], ["O", "1a", 0.2342, 0.0664, 0.3636], ["O", "1a", 0.3558, 0.6489, 0.5072], ["O", "1a", 0.3621, 0.1479, 0.9956], ["O", "1a", 0.553, 0.9389, 0.2877], ["O", "1a", 0.5675, 0.4458, 0.7942], ["O", "1a", 0.6716, 0.0864, 0.8689], ["O", "1a", 0.6822, 0.5834, 0.3768], ["O", "1a", 0.7167, 0.812, 0.1022], ["O", "1a", 0.7303, 0.3191, 0.5961], ["O", "1a", 0.8451, 0.9727, 0.6664], ["O", "1a", 0.8582, 0.4761, 0.1791]], "relaxed_in": "r²SCAN", "starting_structure": "a calculated one from the Alexandria database"}, "ground_state": {"method": "r²SCAN", "program": "dft", "energy_above_hull_meV_per_atom": 31, "band_gap_eV": 2.33, "magnetic_order": "none"}, "run_times": {"this_property": ["HSE06 single point with band energies, 2 runs (24 atoms, bands at 7 k-points): 5.3 min (18 k-points) and 5.5 min (36 k-points) on 16 vCPUs (Intel Xeon).", "r²SCAN+SOC single point with band energies (24 atoms, 3×3×3 k-mesh, with a search for the band edges over many further k-points): 20 s on 16 vCPUs (AMD EPYC).", "HSE06+SOC single point with band energies (24 atoms, 18 k-points, bands at 2 k-points): 5.3 min on 32 vCPUs (AMD EPYC).", "Together these used 5.8 vCPU-hours."]}}